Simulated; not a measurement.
{"formula": "Ta1.5Sb0.5O5", "space_group": "C2/c", "property": "random alloy", "of": {"alloy": "(Ta1-xSbx)2O5", "x": 0.25}, "method": {"name": "r²SCAN on a special quasirandom cell of 112 atoms, at 0 K and without the entropy of mixing; the gap is HSE06's without spin–orbit coupling, self-consistent on one k-point, plus what a dense mesh adds in the end members, and with degenerate band edges averaged", "program": "The DFT code, and icet 4.0 for the arrangement"}, "notes": ["The distances are means over each shared site's 6 nearest atoms.", "The formation energy is relative to bcc Ta, rhombohedral Sb and O₂ molecules."], "caution": "Some of these results are doubtful; see the notes after them.", "values": {"band_gap_eV": 4.35, "band_gap_with_spin_orbit_eV": 4.35, "gap_type": null, "bowing_at_this_x_eV": null, "end_members_gaps_in_this_structure_eV": {"Ta2O5": 4.73, "Sb2O5": 2.33}, "mixing_energy_meV_per_atom": -7.9, "interaction_parameter_eV_per_shared_site": -0.147, "formation_energy_eV_per_atom": -2.679, "density_g_per_cm3": 8.24, "volume_Å3_per_atom": 11.86, "volume_above_vegards_law_percent": 0.0, "mean_nearest_neighbour_distances_Å": {"Ta–O": 2.0, "Sb–O": 1.99}}, "structure": {"cell": {"a": 12.839, "b": 4.843, "c": 5.5, "beta": 103.73}, "sites": [[{"Ta": 0.75, "Sb": 0.25}, "8f", 0.1396, 0.2496, 0.2727], ["O", "4e", 0, 0.0991, 0.25], ["O", "8f", 0.1087, 0.4385, 0.9693], ["O", "8f", 0.2041, 0.0733, 0.6258]], "relaxed_in": "r²SCAN", "starting_structure": "one between the relaxed Ta2O5 and Sb2O5, both begun in the structure of Ta2O5, which is a calculated one from the Open Quantum Materials Database"}, "ground_state": {"method": "r²SCAN", "program": "dft", "energy_above_hull_meV_per_atom": 1}, "notes_on_the_results": {"notes": ["The gap lies 0.2 eV above the line between the end members', and may be too wide by about as much, since so small a cell lacks the larger clusters that would narrow it.", "The conduction bottom has only 26% of its weight at Γ, unlike an end member's, so the gap counts as neither direct nor indirect. It may be narrower in a larger cell.", "The bowing has no value, since a band edge is unlike the end members'. Taken as they stand, the gaps would give 0.09 eV.", "That figure is of the gap at Γ, which is 5.03 eV in Ta2O5 and 2.36 in Sb2O5.", "Among measured and predicted phases the hull is of Ta2O5 (C2/c) and TaSbO5 (Cc), and lies 9 meV per atom below the end members in this structure, from which the mixing energy is taken.", "The structure is the supercell's average, in Ta2O5's symmetry, and the atoms lie up to 0.14 Å from its sites. A learned potential took the relaxation's first steps, and DFT finished it."], "on_the_method": {"known_error": "In our tests on 35 oxides of early transition metals to which it gave over 4 eV, HSE06's gap was always wider than the measured one, mostly an edge of absorption, by 1.0 eV on average."}}, "run_times": {"this_property": ["r²SCAN single point, 3 runs (14 atoms): from 3 s (48 k-points) to 30 s (240 k-points) on 4 vCPUs (Intel Xeon), summing to 59 s.", "r²SCAN relaxation (14 atoms, 60 k-points, 6 steps): 5 s on 16 vCPUs (Intel Xeon).", "r²SCAN single point with band energies, 2 runs (14 atoms, 60 k-points): 5 s (bands at 39 k-points) and 8 s (bands at 134 k-points) on 16 vCPUs (Intel Xeon).", "r²SCAN single point with band energies (14 atoms, 60 k-points, bands at 17 k-points): 3 s on one H100 GPU.", "r²SCAN+SOC single point with band energies (14 atoms, 48 k-points, bands at 12 k-points): 3 s on one H100 GPU.", "The learned potential PET-MAD, first guess at the structure, which DFT may not use (14 atoms): 14 s on 4 vCPUs (Intel Xeon).", "r²SCAN single point, 5 runs (14 atoms): from 9 s (64 k-points) to 18 s (240 k-points) on 4 vCPUs (AMD EPYC), summing to 62 s.", "r²SCAN relaxation, 2 runs (6 steps): 7 s (14 atoms, 60 k-points) and 79 s (112 atoms, 2×2×2 k-mesh) on 16 vCPUs (AMD EPYC).", "r²SCAN relaxation, 2 runs (14 atoms, 48 k-points): 8 s (2 steps) and 20 s (7 steps) on 4 vCPUs (AMD EPYC).", "r²SCAN single point with band energies, 2 runs: 7 s (14 atoms, 60 k-points, bands at 135 k-points) and 41 s (112 atoms, 1 k-point, bands at 9 k-points) on 16 vCPUs.", "r²SCAN single point with band energies, 3 runs (14 atoms): from 5 s (8 k-points, bands at 7 k-points) to 7 s (60 k-points, bands at 15 k-points) on 4 vCPUs (AMD EPYC), summing to 18 s.", "The learned potential PET-MAD, relaxations of the shaken end members, with the choice of their supercell (112 atoms): 55 s on 4 vCPUs (AMD EPYC).", "HSE06 single point with band energies, 4 runs (14 atoms, bands at 7 k-points): from 15 s (36 k-points) to 23 s (8 k-points) on 16 vCPUs, summing to 83 s.", "icet and the learned potential PET-MAD, search for a special quasirandom structure, and its relaxation to start DFT from (112 atoms): 64 s on 4 vCPUs (AMD EPYC).", "r²SCAN+SOC single point with band energies, 2 runs (14 atoms, 8 k-points, bands at 7 k-points): 12 to 13 s each on 4 vCPUs (AMD EPYC).", "r²SCAN+SOC single point with band energies (112 atoms, 1 k-point, bands at 1 k-point): 50 s on 16 vCPUs (AMD EPYC).", "HSE06 single point with unfolded bands (112 atoms, 1 k-point, bands at 7 k-points): 36 min on 16 vCPUs (AMD EPYC).", "Together these used 11 vCPU-hours and 5 s of an H100.", "Of these, the runs added for a random alloy's supercell (methods run: r²SCAN, a learned potential, HSE06, r²SCAN+SOC) used 11 vCPU-hours and 3 s of an H100.", "A calculation may also rest on runs that weren't added for it.", "Its runs, timed or not, include those on its pure end members."]}}